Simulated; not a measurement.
{"formula": "NiPtGa2", "space_group": "C2/m", "property": "electric field gradients and quadrupole couplings", "method": {"name": "r²SCAN", "program": "our DFT code", "known_error": "These runs use's own PAW data, which differ from the ground state's."}, "notes": ["The gradients are for atoms at rest. Vzz is the tensor's principal value of largest size. A coupling is the size of eQVzz/h, for the isotope's tabulated quadrupole moment Q (Stone, IAEA, INDC(NDS)-0833, 2021). A site's number counts its element's sites in the structure's order.", "Spin–orbit coupling is left out, which can move the gradients at and beside Pt. In our tests it moved some heavy elements' by next to nothing, and Bi's in Bi₂Se₃ by over half.", "We haven't compared a gradient at Pt with measurement, so the known error doesn't cover it."], "caution": "Some of these results are doubtful; see the notes after them.", "structure": {"cell": {"a": 13.018, "b": 2.732, "c": 7.045, "beta": 108.88}, "sites": [["Ni", "4i", 0.0712, 0, 0.1765], ["Pt", "4i", 0.233, 0, 0.7815], ["Ga", "4i", 0.3599, 0, 0.5332], ["Ga", "4i", 0.4085, 0, 0.1113]], "relaxed_in": "r²SCAN", "starting_structure": "a calculated one from the Alexandria database"}, "values": {"sites": {"Ni": {"Vzz_1e21_V_per_m2": -2.27, "asymmetry": 0.58, "isotope": "61Ni", "quadrupole_coupling_size_MHz": 8.9, "highest_NQR_line_MHz": 4.69}, "Pt": {"Vzz_1e21_V_per_m2": 16.2, "asymmetry": 0.94, "Vzz_axis": "at 41° to its shortest bond (to Ga)"}, "Ga1": {"Vzz_1e21_V_per_m2": 13.7, "asymmetry": 0.76, "isotope": "69Ga", "quadrupole_coupling_size_MHz": 56.5, "highest_NQR_line_MHz": 30.8}, "Ga2": {"Vzz_1e21_V_per_m2": -6.44, "asymmetry": 0.65, "isotope": "69Ga", "quadrupole_coupling_size_MHz": 26.6, "highest_NQR_line_MHz": 14.2}}}, "ground_state": {"method": "r²SCAN", "program": "our DFT code", "energy_above_hull_meV_per_atom": 110, "magnetic_order": "none"}, "notes_on_the_results": {"notes": ["By Löwdin's projections in our DFT code, Pt's d orbitals hold 9.01 electrons, and dxy + dx²−y² − (dxz + dyz)/2 − dz² is −0.01, with z along the axis of Vzz. These counts move charge from anions to cations, so they compare only between sites with like neighbours, and to about 0.03 electron. A positive imbalance makes Vzz more positive, but uneven p orbitals, which aren't counted, often outweigh it.", "The gradient at Pt is what is left of large parts that cancel.", "The gradient at Ni is less sure than the known error says. In our repeats of gradients over 0.3 × 10²¹ V/m² that passed our other checks, our DFT code's and VASP's sizes differed by over a quarter at 17 of 48 sites of Ni, against 4% of the sites of most other elements.", "At Ni, Ga1 and Ga2, a coarser mesh of k-points may change the gradient by up to a quarter, or by 0.04 × 10²¹ V/m² where it is small.", "Where the asymmetry is near 1, Vzz's sign and axis say little."]}, "run_times": {"this_property": ["Our DFT code, r²SCAN single point with electric field gradients (8 atoms, 3,600 k-points): 65 s on 16 vCPUs (Intel Xeon).", "Our DFT code, r²SCAN single point with electric field gradients on a coarser k-mesh as a check (8 atoms, 1,568 k-points): 92 s on 4 vCPUs (Intel Xeon).", "Our DFT code, r²SCAN single point (8 atoms, 756 k-points): 10 s on 16 vCPUs (AMD EPYC).", "Together these used 26 vCPU-minutes."]}}